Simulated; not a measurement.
{"step": "CH2C(O)CHC(CH2)O* → CH2C(O)CHC(CH)O* + H*", "face": "RuAl(110)", "about": "Part of a network of reactions for the thermal atomic layer deposition of RuAl on itself. The slab was cut from the crystal at rev-vdW-DF2's lattice (a = 2.993 Å), and is 6.3 Å thick, with its lowest 50% of atoms held and Al and Ru outermost. In rev-vdW-DF2 its surface energy is 42% above that of the lowest face that was tried, (100), at chemical potentials midway between those of the film's equilibria with its two neighbouring solids. In rev-vdW-DF2's tests of this slab with Cl, CO and an adatom, a finer k-mesh than the energies' moved an energy of adsorption by up to 0.007 eV (0.4%), a wider cell (where the site was the same) by 0.01 eV (0.6%), and more held layers by 0.05 eV (2.7%), where the percentages are of those energies' mean size. The clean slab has no moment in rev-vdW-DF2, but r²SCAN+rVV10 has a magnetic state that is 1 meV an atom lower, which isn't used.", "method": "Plane-wave PAW DFT in our DFT code. rev-vdW-DF2 made the structures and vibrations, from starts that learned potentials proposed, and r²SCAN+rVV10, optB88-vdW and RPBE are single points on those structures. optB88-vdW is close kin to rev-vdW-DF2, so their agreement shows little, and RPBE has no dispersion, so it binds large fragments too weakly. A star marks what is adsorbed. Each fragment is alone in its cell on a clean face, where a film that grows is crowded and rough. Energies are electronic, with no zero-point energy unless they say so. The slab is Al32Ru32, with its lowest 32 atoms held, in a cell of 1.01 nm² by 22.5 Å, with a dipole correction. Its k-mesh is 2×2 shifted for structures and 3×3 for energies, which are extrapolated from a Gaussian smearing of 0.2 eV. Each energy had a search for lower electronic states. rev-vdW-DF2's also tested for a magnet, and the other methods have spin only where it found one. Wavenumbers are with the slab held still, so by the reduced mass the stretch of a bond to one of its atoms is too low, by up to about half where that atom is much the lighter. Reactants and products are each at their lowest found, and apart, from runs that aren't among those timed here. Atoms count as bonded within 1.22 times the sum of their covalent radii plus 0.1 Å, and hollows of different stacking aren't told apart.", "search": "The learned potential PET-MAD began 18 scans and 40 guesses with the bonds half made, and refined the lowest, which it also tried at 24 other places. Another learned potential climbed from 32 copies of the lowest tops. DFT tried 2 of the lowest paths, and a lower one may exist. Moves between sites and conformers are taken to be faster than the step. One calculator jumped between all these structures, which is the likely cause of any warning on its trajectory's energy.", "known_errors": ["Against 15 barriers of small molecules on Ru, Rh, Ir and NiAl, derived from measurements (three are those of functionals that match molecular beams, one of them RPBE), the mean absolute error was 0.41 eV (46% of the mean size) in rev-vdW-DF2, 0.50 (55%) in r²SCAN+rVV10, 0.35 (39%) in optB88-vdW and 0.16 (18%) in RPBE. On average rev-vdW-DF2 put the 7 from the gas 0.56 eV (77%) too low, the 5 splittings on the surface 0.29 eV (31%) too low and the 3 recombinations 0.28 eV (22%) too high. In rev-vdW-DF2, 29 differences between them of over 0.2 eV (0.87 on average) were 58% off, and 86% had the right sign. So rev-vdW-DF2 missed our pass mark (0.2 eV and 25%, with differences under 50% off and 85% right in sign). RPBE met it. Trends between faces are barely tested. No measured case had a halogen, a precursor or a large ligand, or was on Mo or a silicide.", "A random 162 steps were searched again on PET-MAD alone, about three times as hard and from another seed. In rev-vdW-DF2 its top was over 0.1 eV lower (about 14% of a typical barrier) in 24, and that much higher in 11. Only 10 of the lower ones were converged saddles that lead to the products, and those were at most 0.5 eV lower.", "As a test of the program alone, VASP made r²SCAN+rVV10 single points on the same structures for 1099 steps of smaller fragments without spin. Its barriers differed from our DFT code's by a mean 0.004 eV (0.6% of their mean size), and by at most 0.03."], "outcome": "The top is a saddle that was converged on DFT's forces, with a negative curvature along its mode. DFT relaxations from its two sides gave the structures before and after it. Those could stop at 0.05 eV/Å, so either may be a shelf and no true minimum.", "top_above_the_reactants_eV": {"rev-vdW-DF2": 0.29, "r²SCAN+rVV10": 0.21, "optB88-vdW": 0.35, "RPBE": 0.22, "range": "0.14 eV, 52% of their mean size (0.14 eV without RPBE)"}, "reaction_energy_eV": {"rev-vdW-DF2": -0.18, "r²SCAN+rVV10": -0.35, "optB88-vdW": -0.13, "RPBE": -0.26, "range": "0.22 eV, 96% of their mean size (0.22 eV without RPBE)", "signs": "agree"}, "rates": {"about": "By transition-state theory, at kT/h over the highest in free energy of the top and the two sides, with no tunnelling, diffusion or count of equivalent paths. Where two fragments meet, a constant is per site, and is to be multiplied by both coverages. The adsorbate's atoms vibrate harmonically on a rigid slab, with imaginary modes and those under 50 cm⁻¹ raised to that, which understates the entropy of what is loosely bound.", "°C": [200, 300, 400], "forward": {"rev-vdW-DF2_zero_point_change_to_the_top_eV": -0.15, "rev-vdW-DF2_prefactor_over_the_top_at_300_°C_per_s": "7.8e+12", "log10_rate_constant_per_s": {"rev-vdW-DF2": [11.3, 11.6, 11.8], "r²SCAN+rVV10": [12.2, 12.4, 12.5], "optB88-vdW": [10.6, 11.1, 11.4], "RPBE": [12.1, 12.3, 12.4], "range": [1.6, 1.3, 1.1], "range_without_RPBE": [1.6, 1.3, 1.1]}}, "backward": {"rev-vdW-DF2_zero_point_change_to_the_top_eV": -0.01, "rev-vdW-DF2_prefactor_over_the_top_at_300_°C_per_s": "8.3e+12", "log10_rate_constant_per_s": {"rev-vdW-DF2": [7.9, 8.8, 9.4], "r²SCAN+rVV10": [7.0, 8.1, 8.8], "optB88-vdW": [7.8, 8.7, 9.4], "RPBE": [7.9, 8.8, 9.5], "range": [0.9, 0.7, 0.7], "range_without_RPBE": [0.9, 0.7, 0.6]}}}, "in_rev-vdW-DF2": {"apart": {"CH2C(O)CHC(CH2)O*": "C to 1 Ru (×5); O to 1 Al and 1 Ru; O to 2 Al", "CH2C(O)CHC(CH)O*": "C to 2 Ru; C to 1 Al and 1 Ru (×2); O to 1 Al (×2); C to 1 Ru (×2)", "H*": "H to 2 Ru"}, "along_the_path": {"before": {"eV_against_the_top_on_the_structures_mesh": -0.3, "parting_C1–H3_Å": 1.15, "bonded": "C to 2 Ru; H to 1 Ru; C to 1 Ru (×3); O to 1 Al (×2); C to 1 Al and 1 Ru"}, "top": {"eV_against_the_top_on_the_structures_mesh": 0.0, "parting_C1–H3_Å": 1.61, "bonded": "C to 2 Ru; H to 1 Ru; C to 1 Al and 1 Ru (×2); O to 1 Al (×2); C to 1 Ru (×2)"}, "after": {"eV_against_the_top_on_the_structures_mesh": -0.49, "parting_C1–H3_Å": 2.98, "bonded": "C to 2 Ru; H to 2 Ru; C to 1 Al and 1 Ru (×2); O to 1 Al (×2); C to 1 Ru (×2)"}}, "at_the_top": {"bonds_to_the_slab_Å": {"C1–Ru(s)": [2.08, 2.17], "H3–Ru(s)": [1.67], "C4–Ru(s)": [2.18], "C4–Al(s)": [2.52], "O5–Al(s)": [1.84], "C6–Ru(s)": [2.22], "C8–Ru(s)": [2.43], "C8–Al(s)": [2.43], "C9–Ru(s)": [2.27], "O12–Al(s)": [1.84]}, "own_bonds_Å": {"C1–C4": 1.46, "C4–O5": 1.34, "C4–C6": 1.45, "C6–C8": 1.47, "C8–C9": 1.41, "C8–O12": 1.36}, "bader_charge_e": -1.95, "bader_charges_e": {"C1": -0.32, "C4": 0.56, "O5": -1.28, "C6": -0.1, "C8": 0.49, "C9": -0.14, "O12": -1.27}, "work_function_eV": {"clean": 4.91, "with_it": 4.65}, "d_band_centre_of_the_bonded_atoms_when_clean_eV": -0.83, "largest_move_of_a_slab_atom_Å": 0.25, "wavenumbers_cm-1": "800i 111 125 183 247 287 332 364 377 396 420 437 505 576 607 610 676 711 798 853 867 872 897 954 1085 1161 1239 1270 1297 1388 1450 1792 2982 3021 3045 3100", "structure_Å": "C1 0.00 0.00 1.69; H2 0.68 -0.49 2.40; H3 -1.33 -0.90 1.73; C4 -0.31 1.40 1.97; O5 -1.55 1.89 1.79; C6 0.90 2.18 2.18; H7 1.71 1.69 2.73; C8 1.02 3.63 2.03; C9 2.23 4.32 2.31; H10 2.16 5.37 2.57; H11 3.02 3.77 2.84; O12 -0.11 4.31 1.70; Ru(s) 0.90 1.25 0.16; Ru(s) -0.89 -1.04 0.13; Al(s) -1.94 1.41 0.05; Al(s) -0.17 3.83 -0.07; Ru(s) 2.52 3.80 0.13"}}, "run_times": ["a search for a fragment's poses with the learned potential PET-MAD (76 atoms): 403 s on 16 vCPUs (AMD EPYC).", "a search for a step's saddles with the learned potential PET-MAD (76 atoms): 478 s on 16 vCPUs (AMD EPYC).", "rev-vdW-DF2 search for a saddle and its ends in our DFT code, with the learned potential PET-MAD choosing the steps (76 atoms): 879 s on 16 vCPUs (Intel Xeon).", "rev-vdW-DF2 relaxation of a slab in our DFT code (64 atoms): 22 s on 16 vCPUs (AMD EPYC).", "rev-vdW-DF2 single point on a slab in our DFT code, with a search for lower electronic states, 3 runs (64 to 76 atoms): 40 to 566 s each on 16 vCPUs (AMD EPYC, Intel Xeon).", "r²SCAN+rVV10 single point on a slab in our DFT code, with a search for lower electronic states, 2 runs (64 to 76 atoms): 60 to 181 s each on 16 vCPUs (AMD EPYC, Intel Xeon).", "optB88-vdW single point on a slab in our DFT code, with a search for lower electronic states, 2 runs (64 to 76 atoms): 29 to 61 s each on 16 vCPUs (AMD EPYC, Intel Xeon).", "RPBE single point on a slab in our DFT code, with a search for lower electronic states, 2 runs (64 to 76 atoms): 22 to 31 s each on 16 vCPUs (Intel Xeon).", "searches for saddles and their ends with a learned potential, and not DFT (76 atoms): 20 s on one shared H100.", "rev-vdW-DF2 force constants of an adsorbate by finite differences in our DFT code, 2 runs (76 atoms): 346 to 805 s each on 16 vCPUs (AMD EPYC, Intel Xeon)."]}